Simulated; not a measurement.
{"formula": "KCrS3", "space_group": "Immm", "property": "refractive index and optical absorption", "method": {"name": "r²SCAN+rVV10 by independent particles, moved to HSE06's gap, without excitons, local fields, phonons or spin–orbit coupling", "program": "dft", "known_error": "In our tests on 54 crystals with direct gaps over 1.2 eV, it missed the refractive index measured below the gap by 3% on average, while Abbe numbers were about a quarter too high, and absorption near the edge was often only half the measured."}, "notes": ["The onsets share the error of HSE06's gap. In our tests on eight compounds of Cr, Fe, Co or Ni without moments, HSE06's gap was always wider than the measured one, by 0.5 to 2.3 eV, about as much as it lay above plain r²SCAN's.", "Coordinates of k are in the reciprocal axes of the conventional cell."], "caution": "Some of these results are doubtful; see the notes after them.", "structure": {"cell": {"a": 6.81, "b": 8.182, "c": 8.849}, "sites": [["K", "4g", 0, 0.2616, 0], ["Cr", "4i", 0, 0, 0.3523], ["S", "4h", 0, 0.2096, 0.5], ["S", "8m", 0.2507, 0, 0.2264]], "relaxed_in": "r²SCAN+rVV10", "starting_structure": "a calculated one from the Open Quantum Materials Database"}, "values": {"refractive_index_at_long_wavelengths": 2.54, "electronic_permittivity": 6.45, "refractive_index_at_589_nm": 3.01, "refractive_index_at_589_nm_by_polarisation": {"along a": 3.05, "along b": 2.45, "along c": 3.45}, "birefringence_at_long_wavelengths": 0.536, "birefringence_at_589_nm": 0.996, "abbe_number": null, "onset_of_direct_absorption_at_1_per_μm_eV": 2.31, "onset_above_band_gap_eV": 0.44, "onset_of_direct_absorption_at_10_per_μm_eV": 2.51, "direct_absorption_at_589_nm_per_μm": 0.035, "efficiency_of_an_ideal_solar_cell_0.5_μm_thick_by_direct_absorption_percent": 14.3}, "ground_state": {"method": "r²SCAN+rVV10", "program": "dft", "energy_above_hull_meV_per_atom": 196, "magnetic_order": "none"}, "notes_on_the_results": {"notes": ["Every transition is moved up by 1.00 eV, which makes the least direct gap 2.10 eV, as in HSE06. The band gap in HSE06 is 1.87 eV, and without phonons nothing is absorbed between the two.", "The transition across r²SCAN+rVV10's least direct gap, at a point near k = (0.63, 0, 0), is forbidden or nearly so: its Kane energy 2|p|²/m is under 0.01 eV. The first transition at that point whose mean Kane energy is 1 eV or more lies 2.13 eV higher.", "Some polarisation reaches 1 per μm at 2.18 eV, and each has done so by 2.29 eV. But they don't all reach it at once until 2.52 eV. By axis, it is first reached at 2.21 eV along a, 2.29 eV along b and 2.18 eV along c.", "Up to 9 eV, the mean ε₂, smoothed by 0.1 eV, has peaks of 9.0 at 2.7 eV and 10 at 4.1 eV.", "Light of 589 nm lies above the direct gap, so the index there is the real part of a complex one, which we haven't tested and which can change fast with the wavelength. The mean index rises by 1.0935 from 656 to 486 nm, for an Abbe number of 1.8, which doesn't count, since the crystal absorbs at or near those wavelengths.", "Sunlight (AM1.5G) offers 17.6 mA/cm² above the band gap of 1.87 eV, of which a film 500 nm thick on a mirror, with no reflection at its front, absorbs 9.9 by direct transitions. With only the radiative loss of a perfect absorber with that gap, a film's efficiency would be 14.3%.", "The remaining notes are on the crystal's structure and ground state.", "The crystal's relaxation began in space group C2/m with 10 atoms in the primitive cell, and ended within 0.03 Å of the higher symmetry of space group Immm.", "At its size, the gap in r²SCAN+rVV10 is typically 20 to 40% too narrow, by our tests, and can be under half the real one."]}, "run_times": {"this_property": ["HSE06 single point with band energies (10 atoms, 60 k-points, bands at 11 k-points): 28 s on 16 vCPUs (Intel Xeon).", "r²SCAN+rVV10 single point with independent-particle optics (10 atoms, 4×4×4 k-mesh, 97 bands, k·p interpolation between the k-points): 65 s on 4 vCPUs (Intel Xeon).", "r²SCAN+rVV10 single point with independent-particle optics (10 atoms, 4×4×4 k-mesh, 1 k-point for the optics, 26 empty bands): 37 s on 4 vCPUs (Intel Xeon).", "Together these used 14 vCPU-minutes."]}}